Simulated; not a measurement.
{"formula": "Ba2MgSn3", "space_group": "Cm", "property": "plasma frequency and Fermi velocity", "method": {"name": "r²SCAN", "program": "The DFT code and BoltzTraP2 26.3.1", "known_error": "In our tests on 28 metals, its plasma frequencies missed the measured ones by 13% in the median and were mostly too high, most of all in the magnets Fe and FeSn, at 1.7 and 2.6 times the measured."}, "notes": ["BoltzTraP2 interpolated the bands from 5926 irreducible k-points. The sums over the Fermi surface are at 300 K, without spin–orbit coupling. The plasma frequency is Drude's, unscreened. All electrons are taken to have one mean free path λ, which isn't calculated. Correlations that make electrons heavier are left out."], "caution": "Some of these results are doubtful; see the notes after them.", "structure": {"cell": {"a": 13.345, "b": 4.881, "c": 8.41, "beta": 129.14}, "sites": [["Ba", "2a", 0, 0, 0], ["Ba", "2a", 0.4908, 0, 0.476], ["Mg", "2a", 0.2321, 0, 0.898], ["Sn", "2a", 0.2184, 0, 0.5497], ["Sn", "2a", 0.727, 0, 0.0526], ["Sn", "2a", 0.7979, 0, 0.4586]], "relaxed_in": "r²SCAN", "starting_structure": "a calculated one from the Alexandria database"}, "values": {"plasma_frequency_eV": 0.98, "rms_fermi_velocity_1e5_m_per_s": 3.49, "resistivity_times_mean_free_path_1e-16_ohm_m2": 191, "lowest_plasma_frequency_eV": 0.67, "highest_plasma_frequency_eV": 1.28, "resistivity_times_mean_free_path_along_best_axis_1e-16_ohm_m2": 123, "resistivity_times_mean_free_path_along_worst_axis_1e-16_ohm_m2": 353}, "ground_state": {"method": "r²SCAN", "program": "dft", "energy_above_hull_meV_per_atom": 58, "magnetic_order": "none"}, "notes_on_the_results": {"notes": ["The plasma frequency is 1.28 eV along b, 0.90 at 10° from [10−1] and 0.67 at 22° from the normal to the bc plane, with a root mean square of 0.98. On their own k-mesh, these sums have 0.11 states per eV and atom at the Fermi level.", "The resistivity times λ is 123 × 10⁻¹⁶ Ω m² along b, 210 at 9° from [10−1] and 353 at 22° from the normal to the bc plane, with a harmonic mean of 191.", "In this method it has few carriers, whose number rests on a slight overlap of the bands, so these figures are only rough.", "The remaining notes are on the crystal's structure and ground state.", "The ground state's bands, in r²SCAN, touch or overlap only slightly, and that functional can close a real gap."]}, "run_times": {"this_property": ["r²SCAN single point with band energies, 10 runs (6 atoms, 240 k-points): from 12 s (bands at 106 k-points) to 67 s (bands at 2,963 k-points) on 16 vCPUs (AMD EPYC), summing to 4.9 min.", "BoltzTraP2, band interpolation and Boltzmann transport, 4 runs (6 atoms, 4 bands): from 2 s (106 irreducible k-points) to 20 s (2,008 irreducible k-points) on 4 vCPUs (AMD EPYC), summing to 29 s.", "BoltzTraP2, band interpolation and Boltzmann transport (6 atoms, 4 bands, 5,926 irreducible k-points): 1.9 min on 32 vCPUs (AMD EPYC).", "Together these used 2.3 vCPU-hours."]}}